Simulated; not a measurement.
{"formula": "Y5Bi4Te", "space_group": "I4/m", "property": "orbital make-up of the electronic states", "method": {"name": "r²SCAN+rVV10, with Löwdin's projections of the states", "program": "our DFT code", "known_error": "In our tests on 61 crystals, our DFT code and VASP agreed within 0.05 eV on a centre and 1 point on a share nine times in ten, but another choice of orbitals often changes a share by 10 to 60% of itself, and typically moves a centre by 0.1 eV, or by 0.3 for an early metal's d and 0.7 for a metal's p."}, "notes": ["Our DFT code projects the states on free atoms' orbitals, made orthogonal by Löwdin's method, and our own script averages over energy, so counts and shares are approximate.", "A shell's centre is the mean energy of the middle 80% of its filled states, over all its element's atoms, and its marks are the means around their 10% and 90% points. Its count includes its share of the bonds, so a formally empty shell has one too.", "Energies are from the Fermi level, and states are counted down to −17 eV. A shell may have gaps between its marks, so its centre is a mean and needn't be a level. Weight in a distant band can pull a mark far out, and the centre too.", "Densities of states are of both spins, and are converged to about 5%, except beside narrow peaks and in dips. Those at the Fermi level are averaged over about 0.1 eV, so beside a steep edge they take in its tail.", "The rest of the states lies in shells that aren't named, such as most elements' outer s, or in no orbital, as between the atoms. Most metals' empty p shells aren't projected on, so their neighbours' counts and shares take in part of that weight.", "The d shell of Y is wide enough to take in part of the neighbours' states, so its weight in the filled states and at the Fermi level can be too high.", "These states are calculated without spin–orbit coupling, which would split Bi 6p and Te 5p."], "structure": {"cell": {"a": 9.906, "c": 6.261}, "sites": [["Y", "2a", 0, 0, 0], ["Y", "8h", 0.1972, 0.3991, 0], ["Bi", "8h", 0.1006, 0.7012, 0], ["Te", "2b", 0, 0, 0.5]], "relaxed_in": "r²SCAN+rVV10", "starting_structure": "a calculated one from the Open Quantum Materials Database"}, "values": {"filled_shells": {"Y 4d": {"electrons_per_atom": 2.0, "centre_eV": null, "lower_mark_eV": null, "upper_mark_eV": -1.1}, "Bi 6s": {"electrons_per_atom": 1.6, "centre_eV": -11.33, "lower_mark_eV": -11.7, "upper_mark_eV": -10.9}, "Bi 6p": {"electrons_per_atom": 3.9, "centre_eV": -2.78, "lower_mark_eV": -4.3, "upper_mark_eV": -1.7}, "Te 5s": {"electrons_per_atom": 1.7, "centre_eV": -12.63, "lower_mark_eV": -12.8, "upper_mark_eV": -12.1}, "Te 5p": {"electrons_per_atom": 4.6, "centre_eV": -4.31, "lower_mark_eV": -5.0, "upper_mark_eV": -2.8}}, "states_at_the_fermi_level_per_eV_per_atom": 0.23, "mean_states_per_eV_per_atom_in_ranges_from_the_fermi_level": {"−1.5 to 0 eV": 0.15, "−0.3 to 0 eV": 0.19, "0 to 0.3 eV": 0.29, "0 to 1.5 eV": 0.6}, "shares_at_the_fermi_level_percent": {"Y 4d": 81, "Bi 6p": 12, "Te 5p": 2, "the rest": 5}, "states_at_the_fermi_level_per_eV_per_atom_of_its_element": {"Y 4d": 0.37, "Bi 6s": 0.002, "Bi 6p": 0.068, "Te 5s": 0.002, "Te 5p": 0.039}}, "ground_state": {"method": "r²SCAN+rVV10", "program": "our DFT code", "energy_above_hull_meV_per_atom": 1, "magnetic_order": "none"}, "notes_on_the_results": {"notes": ["Part of Y 4d lies far down, among the s bands, which pull its lower mark down to −8.6 eV, and can pull its centre too, which comes out at −2.99 eV, so neither is given as a value.", "Within 1.5 eV of the Fermi level the density of states, per eV and atom and averaged over about 0.1 eV, is highest (1.09) at the upper end of that range. Within 1.5 eV of the Fermi level it is lowest (0.079) at −0.85 eV."]}, "run_times": {"this_property": ["Our DFT code, r²SCAN+rVV10 single point with density of states (10 atoms, 7×7×7 k-mesh, 13×13×13 k-mesh for the density of states): 73 s on 16 vCPUs (Intel Xeon)."]}}